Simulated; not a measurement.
{"formula": "NiB", "space_group": "Pnma", "property": "electric field gradients and quadrupole couplings", "method": {"name": "r²SCAN", "program": "our DFT code", "known_error": "In our tests on 74 crystals, 83 quadrupole couplings of various elements lay typically 10% from the measured ones, and within 25% four times in five, though small ones can be far off."}, "notes": ["The gradients are for atoms at rest. Vzz is the tensor's principal value of largest size. A coupling is the size of eQVzz/h, for the isotope's tabulated quadrupole moment Q (Stone, IAEA, INDC(NDS)-0833, 2021).", "The gradient at Ni is less sure than the known error says. In our repeats of gradients over 0.3 × 10²¹ V/m² that passed our other checks, our DFT code's and VASP's sizes differed by over a quarter at 17 of 48 sites of Ni and 12 of 44 of Ir, against 4% of all others."], "caution": "Some of these results are doubtful; see the notes after them.", "values": {"sites": {"Ni": {"Vzz_1e21_V_per_m2": 2.6, "asymmetry": 0.48, "isotope": "61Ni", "quadrupole_coupling_size_MHz": 10.2, "highest_NQR_line_MHz": 5.29}, "B": {"Vzz_1e21_V_per_m2": -0.41, "asymmetry": 0.67, "Vzz_axis": "along b", "isotope": "11B", "quadrupole_coupling_size_MHz": 0.402, "highest_NQR_line_MHz": 0.216}}}, "structure": {"cell": {"a": 5.458, "b": 2.955, "c": 3.93}, "sites": [["Ni", "4c", 0.1793, 0.25, 0.1171], ["B", "4c", 0.0342, 0.25, 0.6165]], "relaxed_in": "r²SCAN", "starting_structure": "a calculated one from the Alexandria database"}, "ground_state": {"method": "r²SCAN", "program": "our DFT code", "energy_above_hull_meV_per_atom": 10, "magnetic_order": "none"}, "notes_on_the_results": {"notes": ["By Löwdin's projections, B's p orbital along the axis of Vzz holds 0.92 electrons, and the two across it 0.95 each on average. These counts move charge from anions to cations, so they compare only between sites with like neighbours, and to about 0.03 electron. In our tests an imbalance of under 0.2 electron followed the gradient poorly.", "At Ni, a coarser mesh of k-points may change the gradient by up to a quarter, or by 0.04 × 10²¹ V/m² where it is small.", "The remaining notes are on the crystal's structure and ground state.", "Another structure of this formula, a measured one (COD 9008947) in space group Cmcm, lies 8 meV per atom below the crystal."]}, "run_times": {"this_property": ["Our DFT code, r²SCAN single point with electric field gradients, 2 runs (8 atoms): 9 s (2,880 k-points) and 14 s (6,000 k-points) on 16 vCPUs (AMD EPYC).", "Our DFT code, r²SCAN single point (8 atoms, 1,296 k-points): 16 s on 4 vCPUs (AMD EPYC).", "Together these used 7.2 vCPU-minutes."]}}